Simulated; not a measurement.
{"formula": "RuRhAlSi", "space_group": "F-43m", "property": "optical response and colour of a metal", "method": {"name": "r²SCAN", "program": "dft", "known_error": "In our tests on 21 metals, its reflectance near 633 nm missed the measured one by 4 percentage points in the median, but by 19 to 28 in copper, TiN and AuAl₂, and in an earlier test by 38 in VN."}, "notes": ["The spectrum is that of independent particles, without local fields or spin–orbit coupling. The free electrons' damping isn't calculated, but taken as 0.1 eV. The transitions between bands are smeared by 0.1 eV, and their lifetimes, which would smooth peaks and dips, are left out.", "A reflectance is a flat surface's at normal incidence, and the colour is that of its mirror reflection in daylight. They and ε are means over polarisations. The film is free-standing and has that mean ε, and the sunlight is AM1.5G. The sphere is far smaller than the wavelength, and a value for a range is a mean over photon energy. The dip is the lowest clear local minimum from 390 to 750 nm, and its place is only rough.", "The lowest plasmon is taken as the first energy at which ε₁ rises through zero with an ε₂ under 2, or under 5 if that zero is sharp. The strongest peak of energy loss can lie far higher. Over 8 eV ε₁ often grazes zero, so the plasmon can be many eV wide, and another zero could have counted. Its energy hasn't been tested against measurement."], "structure": {"cell": {"a": 5.882}, "sites": [["Ru", "4a", 0, 0, 0], ["Rh", "4b", 0.5, 0.5, 0.5], ["Al", "4c", 0.25, 0.25, 0.25], ["Si", "4d", 0.75, 0.75, 0.75]], "relaxed_in": "r²SCAN", "starting_structure": "a calculated one from the Alexandria database"}, "values": {"unscreened_plasma_energy_of_free_electrons_eV": 4.1, "lowest_plasmon_eV": 23.45, "interband_onset_eV": null, "reflectance_percent": {"450 nm": 43, "550 nm": 42, "633 nm": 44, "650 nm": 45}, "permittivity_at_633_nm": {"ε1": 4.7, "ε2": 15}, "dip_in_reflectance": {"wavelength_nm": 510, "reflectance_percent": 42}, "interband_ε2": {"0.5 eV": 18, "0.75 eV": 20, "1 eV": 23, "1.25 eV": 22, "1.5 eV": 19, "2 eV": 14, "3 eV": 15, "5 eV": 7.4}, "colour_CIELAB": {"L*": 71, "a*": 2, "b*": 0, "C*": 2}, "sunlight_absorbed_by_an_opaque_piece_percent": 51, "daylight_through_a_10_nm_film_percent": 31, "absorption_of_a_small_sphere_in_water_um2_per_um3": {"400 to 700 nm": 13, "700 to 1350 nm": 6.1}, "mean_interband_ε2_from_800_to_2500_nm": 21}, "ground_state": {"method": "r²SCAN", "program": "dft", "energy_above_hull_meV_per_atom": 70, "magnetic_order": "none"}, "notes_on_the_results": {"notes": ["The mean ε₁ first rises through zero at 0.74 eV, but with an ε₂ of 24 that is too damped to count as a plasmon. The lowest zero that is sharp, or has little loss, is the plasmon at 23.45 eV.", "Up to 8 eV, the mean ε₂ of the transitions between bands has local peaks of 24 at 1.0 eV and 14 at 4.0 eV. It is already over 1 at 0.3 eV, the lowest energy that is looked at, so no onset is given. A clear window, in which it stays under 1 just above the plasmon, is looked for only where the plasmon lies under 5 eV.", "Between 0.5 and 5 eV, a small sphere of it in water absorbs with its most prominent peak at 3.32 eV, where its cross-section for each volume is 30 μm² per μm³ and ε is 0.77 + 9.8i. By 5 eV that cross-section has risen further, to 58. The sphere's plasmon needs ε₁ near −3.5 and a small ε₂."]}, "run_times": {"this_property": ["r²SCAN single point with independent-particle optics (4 atoms, 11×11×11 k-mesh, 48 bands, k·p interpolation between the k-points): 37 s on 4 vCPUs (AMD EPYC)."]}}